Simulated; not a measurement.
{"formula": "Nb2Co3Ir3", "space_group": "Pmmm", "property": "Bader charges", "method": {"name": "r²SCAN, with Bader's analysis of the density", "program": "our DFT code", "known_error": "In our tests on over 100 crystals, our DFT code's and VASP's mean charges of an element differed by 0.01 e in the median, and by about 0.3 e at most, in perchlorates, where our DFT code's match a calculation with all the electrons."}, "notes": ["Sites are numbered by element in the order of the structure's list, and are given only where an element's atoms differ by 0.05 e or more.", "A Bader charge is not an oxidation state: in a salt it's usually smaller, and in an alloy it also counts how the atoms share the space.", "Our own script averages the atoms' charges, and gives any maximum of the density on a bond between two like atoms of a non-metal or metalloid to those atoms.", "Electrons between the atoms, as in an electride, count as an atom's unless the density has a maximum there.", "The values leave out spin–orbit coupling.", "The remaining notes are on the crystal's structure and ground state.", "r²SCAN puts the magnetic metals Cr, Fe and Co too low in energy beside many of their compounds, so one that has been made can seem unstable, most of all where that element is among its competing phases.", "r²SCAN can give a metal moments that are too large, or that the real one lacks, and can choose the wrong order."], "caution": "The crystal's structure or ground state is in some doubt; see the notes after the results.", "structure": {"cell": {"a": 3.737, "b": 3.845, "c": 7.565}, "sites": [["Nb", "2q", 0, 0, 0.2416], ["Co", "1b", 0.5, 0, 0], ["Co", "1e", 0, 0.5, 0], ["Co", "1g", 0, 0.5, 0.5], ["Ir", "1d", 0.5, 0, 0.5], ["Ir", "2t", 0.5, 0.5, 0.2412]], "relaxed_in": "r²SCAN", "starting_structure": "a calculated one from the Alexandria database"}, "values": {"mean_charges_e": {"Nb": 1.47, "Co": -0.03, "Ir": -0.95}, "charges_of_unlike_sites_e": {"Co1": -0.19, "Co2": -0.06, "Co3": 0.17, "Ir1": -0.85, "Ir2": -1.0}, "mean_basin_volumes_Å3": {"Nb": 11.6, "Co": 11.1, "Ir": 17.4}}, "ground_state": {"method": "r²SCAN", "program": "our DFT code", "energy_above_hull_meV_per_atom": 43, "magnetic_order": "antiferromagnetic"}, "notes_on_the_results": {"notes": ["The remaining notes are on the crystal's structure and ground state.", "In its magnetic order, a distortion shifts atoms by up to 0.02 Å, which is averaged out in the structure that is given."]}, "run_times": {"this_property": ["Our DFT code, r²SCAN single point with Bader charges (16 atoms, 400 k-points, spin-polarised): 3.1 min on 16 vCPUs (AMD EPYC)."]}}